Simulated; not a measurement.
{"formula": "Ba2Zn2P2O", "space_group": "C2/m", "property": "lattice thermal conductivity", "of": {"temperature_K": 300}, "method": {"name": "the phonons' Boltzmann equation with three-phonon, four-phonon and isotope scattering, and wave-like tunnelling between branches, on forces from r²SCAN", "program": "The DFT code, phono3py 4.13 and FourPhonon 1.3, with our own scripts for the force constants", "known_error": "In our test of r²SCAN near 300 K on 44 crystals that are bonded in three dimensions, it lay typically 13% above single crystals' measured values and 50% above polycrystals', and one in ten was off by a factor of 2."}, "notes": ["The crystal is taken as perfectly ordered, and any mixing of its elements on one kind of site, as in a solid solution, would usually lower the conductivity, and greatly if their masses differ widely.", "The conductivity is a mean over directions, for the perfect lattice as it is at 0 K, whether or not that survives to this temperature.", "The force constants were fitted to the forces in 206 randomly displaced supercells, with Born charges found by perturbation theory with r²SCAN.", "The strongest bonds set the cubic forces' share, which says little of a loosely held atom.", "The carriers' medians are weighted by the heat that each mode carries, and that of the free path needn't be the product of the other two. These medians follow whichever modes still carry the heat, so more scattering can raise them.", "Branches are counted from the lowest at each wavevector.", "The phonons' mesh has 1,530 wavevectors, and a listed mode's share of the heat is that of all its equivalent wavevectors together. The modes nearest Γ also stand for the longer waves that the mesh misses, so their shares, and those of the lowest frequencies, depend on the mesh.", "Tunnelling between branches is in the conductivity, and is left out of the shares of the heat and of the medians.", "Wavevectors q are in the reciprocal axes of the conventional cell.", "The remaining notes are on the crystal's structure and ground state.", "The gap of an oxide of Zn, Cd, In or tetravalent Sn in r²SCAN is often half the real one."], "values": {"conductivity_W_per_m_K": 3.0, "conductivity_by_axis_W_per_m_K": {"a": 3.0, "b": 3.8, "c": 2.6}, "principal_conductivities_W_per_m_K": [2.3, 3.0, 3.8], "isotopically_pure_conductivity_W_per_m_K": 3.0, "conductivity_in_100_nm_grains_W_per_m_K": 2.0, "conductivity_by_axis_within_one_100_nm_grain_W_per_m_K": {"a": 1.9, "b": 2.6, "c": 1.6}, "frequency_below_which_heat_is_carried_in_100_nm_grains_cm-1": {"50%": 54, "90%": 138}, "percent_of_heat_by_the_lowest_three_branches_in_100_nm_grains": 69, "lattice_thermal_diffusivity_mm2_per_s": 1.7, "isochoric_heat_capacity_MJ_per_m3_K": 1.79, "heat_carriers": {"median_free_path_nm": 47, "median_speed_km_per_s": 2.3, "median_lifetime_ps": 15, "percent_of_heat_capacity_that_carries_half_the_heat": 0.59}, "frequency_below_which_heat_is_carried_cm-1": {"50%": 42, "90%": 115}, "percent_of_heat_by_frequency_cm-1": {"0 to 20": 13, "20 to 40": 35, "40 to 60": 24, "60 to 80": 11, "80 to 100": 5, "100 to 120": 3, "120 to 140": 3, "140 to 160": 2, "over 160": 5}, "percent_of_heat_by_branch": {"1": 22, "2": 29, "3": 29, "4": 3, "5": 3, "6": 2, "7 to 21": 12}, "modes_that_carry_the_most_heat": [{"branch": 3, "at": "q = (0, 1/17, 0)", "equivalent_wavevectors": 2, "frequency_cm-1": 25, "speed_km_per_s": 5.0, "lifetime_ps": 77, "percent_of_heat": 3.8}, {"branch": 3, "at": "q = (1/5, 1/17, −1/9)", "equivalent_wavevectors": 4, "frequency_cm-1": 33, "speed_km_per_s": 4.2, "lifetime_ps": 34, "percent_of_heat": 2.4}, {"branch": 2, "at": "q = (0, 1/17, 1/9)", "equivalent_wavevectors": 4, "frequency_cm-1": 20, "speed_km_per_s": 2.8, "lifetime_ps": 77, "percent_of_heat": 2.4}, {"branch": 3, "at": "q = (1/5, 0, −1/9)", "equivalent_wavevectors": 2, "frequency_cm-1": 28, "speed_km_per_s": 4.6, "lifetime_ps": 45, "percent_of_heat": 2.3}, {"branch": 3, "at": "q = (1/5, 0, 0)", "equivalent_wavevectors": 2, "frequency_cm-1": 30, "speed_km_per_s": 4.5, "lifetime_ps": 43, "percent_of_heat": 2.2}, {"branch": 1, "at": "q = (0, 1/17, 1/9)", "equivalent_wavevectors": 4, "frequency_cm-1": 18, "speed_km_per_s": 2.3, "lifetime_ps": 100, "percent_of_heat": 2.1}, {"branch": 2, "at": "q = (0, 0, 1/9)", "equivalent_wavevectors": 2, "frequency_cm-1": 16, "speed_km_per_s": 2.6, "lifetime_ps": 120, "percent_of_heat": 2.0}, {"branch": 3, "at": "q = (0, 0, 1/9)", "equivalent_wavevectors": 2, "frequency_cm-1": 24, "speed_km_per_s": 4.0, "lifetime_ps": 54, "percent_of_heat": 2.0}], "heat_capacity_weighted_anharmonic_linewidth_percent_of_frequency": 3.4, "cubic_forces_at_classical_thermal_displacements_percent_of_harmonic": 22, "four_phonon_percent_of_heat_carrying_phonons_scattering": 7, "tunnelling_percent_of_conductivity": 5}, "structure": {"cell": {"a": 12.029, "b": 4.027, "c": 7.359, "beta": 122.38}, "sites": [["Ba", "4i", 0.4535, 0, 0.7087], ["Zn", "4i", 0.1951, 0, 0.0826], ["P", "4i", 0.1927, 0, 0.7348], ["O", "2a", 0, 0, 0]], "relaxed_in": "r²SCAN", "starting_structure": "a calculated one from the Open Quantum Materials Database"}, "ground_state": {"method": "r²SCAN", "program": "dft", "energy_above_hull_meV_per_atom": 15, "magnetic_order": "none"}, "notes_on_the_results": {"notes": ["The direction of the lowest principal value lies 9° from the normal to a and b.", "The conductivity would be 8% higher without four-phonon scattering, and 1% lower in the relaxation-time approximation.", "Our own correction for the longest sound waves, which phono3py's mesh samples poorly, gives 13% of the conductivity.", "The grains' walls are taken to scatter every phonon. The conductivity in grains includes 0.14 W/(m K) of tunnelling, which was calculated again with the walls' scattering added to the modes' widths. The values by axis within one grain include tunnelling.", "Tunnelling isn't calculated again for the mean values without four-phonon scattering and with one isotope of each element, but is held at 0.14 W/(m K).", "By the fitted force constants, the lowest optical mode at Γ is 61 cm⁻¹, moving the atoms mostly along b, with 100% of its kinetic energy on Ba; and the lowest mode of the waves that double the cell, at q = (0, 0, 1/2), is 42 cm⁻¹, moving the atoms mostly along b, with 70% of its kinetic energy on Ba and 21% on Zn. A mode can be low because its atoms are heavy, so these shares needn't show which atom is held most loosely.", "A separate calculation of its harmonic spectrum, by frozen waves, found no imaginary mode at its own wavevectors."]}, "run_times": {"this_property": ["Drawing of randomly displaced supercells: 2 s on 4 vCPUs (AMD EPYC).", "r²SCAN single point, 174 runs: from 9 s (21 atoms, 12 k-points) to 25 s (35 atoms, 9 k-points) on 4 vCPUs (AMD EPYC), summing to 50 min.", "r²SCAN single point, 36 runs: from 7 s (35 atoms, 12 k-points) to 15 s (35 atoms, 3×3×3 k-mesh) on 16 vCPUs (AMD EPYC), summing to 5.9 min.", "r²SCAN DFPT permittivity and Born charges with their ground state (7 atoms, 144 k-points, 540-point k-mesh for the density and further k-points of its own for the field's response): 48 s on 16 vCPUs (AMD EPYC).", "phono3py and FourPhonon, phonon Boltzmann transport with three-phonon scattering and randomly sampled four-phonon processes, after a fit of force constants to given forces (7 atoms, 1,530 three-phonon q-points): 4.2 min on 16 vCPUs (Intel Xeon).", "Together these used 6.3 vCPU-hours."]}}